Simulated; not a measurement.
{"formula": "YbHg2", "space_group": "P6/mmm", "property": "optical response and colour of a metal", "method": {"name": "r²SCAN", "program": "dft", "known_error": "In our tests on 21 metals, its reflectance near 633 nm missed the measured one by 4 percentage points in the median, but by 19 to 28 in copper, TiN and AuAl₂, and in an earlier test by 38 in VN."}, "notes": ["The spectrum is that of independent particles, without local fields or spin–orbit coupling. The free electrons' damping isn't calculated, but taken as 0.1 eV. The transitions between bands are smeared by 0.1 eV, and their lifetimes, which would smooth peaks and dips, are left out.", "A reflectance is a flat surface's at normal incidence, and the colour is that of its mirror reflection in daylight. They and ε are means over polarisations. The film is free-standing and has that mean ε, and the sunlight is AM1.5G. The sphere is far smaller than the wavelength, and a value for a range is a mean over photon energy.", "Correlation, which makes the electrons of a narrow f band heavier, is left out, so the real plasma energies are probably lower. r²SCAN misplaces the f levels of Yb, so the transitions from or to them are unreliable.", "The lowest plasmon is taken as the first energy at which ε₁ rises through zero with an ε₂ under 2, or under 5 if that zero is sharp. The strongest peak of energy loss can lie far higher.", "The remaining notes are on the crystal's structure and ground state.", "A measured crystal that otherwise matches it is reported with a distortion to a lower symmetry, which the calculated one lacks.", "r²SCAN binds trivalent Yb too weakly, by about 0.6 eV for each Yb atom beyond its usual error, and divalent YbCl₂ by 0.4, in our tests against measurement. It also puts Yb's filled 4f levels too high, which narrows the gap of a compound of divalent Yb or closes it."], "caution": "The crystal's structure or ground state is in some doubt; see the notes after the results.", "values": {"unscreened_plasma_energy_of_free_electrons_eV": 4.29, "least_unscreened_plasma_energy_over_polarisations_eV": 3.84, "polarisation_of_plasmon_and_onset": "along c", "lowest_plasmon_eV": 2.62, "interband_onset_eV": null, "width_of_clear_window_above_plasmon_eV": 0.0, "reflectance_percent": {"450 nm": 50, "550 nm": 69, "633 nm": 72, "650 nm": 72}, "permittivity_at_633_nm": {"ε1": -14, "ε2": 17}, "interband_ε2": {"0.5 eV": 91, "0.75 eV": 63, "1 eV": 47, "1.25 eV": 32, "1.5 eV": 23, "2 eV": 15, "3 eV": 5.6, "5 eV": 4.7}, "plasmonic_quality_−ε1/ε2_at_633_nm": 0.82, "colour_CIELAB": {"L*": 86, "a*": -4, "b*": 15, "C*": 15}, "sunlight_absorbed_by_an_opaque_piece_percent": 31, "daylight_through_a_10_nm_film_percent": 30, "width_of_hyperbolic_range_eV": 0.14, "absorption_of_a_small_sphere_in_water_um2_per_um3": {"400 to 700 nm": 27, "700 to 1350 nm": 3.7}, "mean_interband_ε2_from_800_to_2500_nm": 49}, "structure": {"cell": {"a": 4.908, "c": 3.496}, "sites": [["Yb", "1a", 0, 0, 0], ["Hg", "2d", "1/3", "2/3", 0.5]], "relaxed_in": "r²SCAN", "starting_structure": "a measured one from the Crystallography Open Database"}, "ground_state": {"method": "r²SCAN", "program": "dft", "energy_above_hull_meV_per_atom": 0, "magnetic_order": "none"}, "notes_on_the_results": {"notes": ["The free electrons' plasma energy is 4.29 eV (3.8 across c and 5.1 along c). The plasmon is given for light polarised along c, where the crystal conducts best. With the transitions between bands, the lowest plasmon lies at 2.62 eV, where that polarisation's ε₁ rises through zero and ε₂, with the free electrons' part, is 1.9. By axis, the lowest plasmons are: none under 8 eV (a zero at 0.69 eV is too damped) across c and 2.62 eV along c.", "Up to 8 eV, the mean ε₂ of the transitions between bands has a local peak of 10 at 3.8 eV. For light polarised along c, the ε₂ of the transitions between bands is already over 1 at 0.3 eV, the lowest energy that is looked at, so no onset is given. It is over 1 at the plasmon, so no clear window, in which it would stay under 1, opens there.", "Between 0.5 and 5 eV, a small sphere of it in water absorbs with its most prominent peak at 2.42 eV, where its cross-section for each volume is 42 μm² per μm³ and ε is −2.9 + 2.5i for the polarisation that absorbs most. By 5 eV that cross-section has risen further, to 106. The sphere's plasmon needs ε₁ near −3.5 and a small ε₂.", "From 2.72 eV to 2.86 eV the crystal is hyperbolic: ε₁ is negative for one polarisation and positive for another, and in both larger in size than ε₂. The loss matters least at 2.80 eV, where ε is −8.1 + 6.3i across c and 4.2 + 3.0i along c. Its lower end is set by the positive ε₁, and just beyond it ε is 1.8 + 1.8i along c. Its upper end is set by the positive ε₁, and just beyond it ε is 4.9 + 5.1i along c.", "The remaining notes are on the crystal's structure and ground state.", "The crystal's relaxation began in space group P-3m1 with 3 atoms in the primitive cell, and ended within 0.03 Å of the higher symmetry of space group P6/mmm.", "Spin–orbit coupling takes the ground state's density of states at the Fermi level from 0.73 to 1.59 per eV per atom. So large a change may come from a sharp peak, and is then unreliable."]}, "run_times": {"this_property": ["r²SCAN single point with independent-particle optics (3 atoms, 975 k-points, 27 empty bands): 12 min on 4 vCPUs (AMD EPYC)."]}}